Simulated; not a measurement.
{"molecule": "Fe(C2H4)(CO)4", "what": "How tetracarbonyl(ethylene)iron ionises, takes up an electron and breaks into ions, in the gas", "formula": "C6H4FeO4", "ligands": {"C2H4": "ethylene", "CO": "carbonyl"}, "about": "Each species is calculated as one molecule in vacuum, in its lowest form found. Molecules are chosen to fill series, and some have never been made.", "series": ["The ions of M(C2H4)(CO)4, in the gas", "The ions of Fe(CO)4L (L neutral), in the gas", "Ions by the loss of C2H4 from M(C2H4)(CO)4, in the gas", "Ions by the loss of L from Fe(CO)4L (L neutral), in the gas", "Ions by the loss of CO from M(C2H4)(CO)4, in the gas", "Ions by the loss of CO from Fe(CO)4L (L neutral), in the gas"], "method": {"program": "PySCF 2.15.1, with density fitting. Our own code converges most of its orbitals, by direct minimisation, moves the atoms, and does some of its sums in a faster order.", "structures": "Relaxed in ωB97X-D3(BJ) and def2-TZVP (def2-SVP on C and H past 12 atoms), with core potentials beyond Kr, and with diffuse s and p functions for an anion. Differences of its forces gave the harmonic vibrations. Hirshfeld's charges and spins rest on spherical, spin-restricted Hartree–Fock atoms in their ground configurations, with fractional fillings.", "search": "A neutral's shapes, conformers and spins were searched with the learned potential OrbMol-v2, and then with DFT. Each ion was relaxed in its likely spins, first in def2-SVP, from the neutral's structure, from forms that the potential proposed and, with up to 8 atoms, from stretched and bent ones. It's the lowest form that any start reached, even if its bonds changed. Other isomers weren't searched for, and may lie lower.", "energies": "Differences of single points on those structures, with all electrons and scalar relativity (X2C), in x2c-TZVPPall with diffuse s, p and d functions (on H, x2c-TZVPall with a diffuse s). Each electronic state is the lowest found in ωB97X-D3(BJ), and the other methods start from it. Open shells are unrestricted, and so is a singlet where that was found to lower it. The main method is ωB97M-V, whose VV10 term is added after convergence, and B2GP-PLYP is a double hybrid. Each species has the spin that is lowest in ωB97M-V, unless all three other functionals put another lower. PBE0, and r²SCAN more so, tend to spread a hole or an extra electron too widely, which makes such ions too stable. An anion counts only if it holds its electron, in ωB97M-V and at its own structure, since the energy of one that doesn't depends on the basis.", "shared_terms": "Every method's value includes the same spin–orbit shift, from two-component X2C with Boettger's screening, in a split-valence basis, with 30% exact and 70% non-collinear Slater exchange, whose spin part is scaled where a transition metal's spin would otherwise change. In tests that scaling itself lowered a state by up to 0.14 eV (2% of an ionisation energy), and which states had it isn't recorded. The shift can also miss much of a degenerate level's lowering, which matters most in small radicals of heavy metals. Adiabatic values and thresholds are for 0 K, with the same unscaled zero-point energies. Vertical ones have none. An affinity is positive where the anion lies below the neutral.", "neutrals_whose_search_was_refined_in_PBE0-D3(BJ)_in_dft": ["Fe(C2H4)(CO)4", "Fe(CO)4", "C2H4", "Fe(C2H4)(CO)3", "CO"]}, "checks_against_measurements": ["On 24 measured vertical ionisation energies of transition metals' compounds (d⁰ and d¹⁰ halides and oxides, metallocenes and two carbonyls), ωB97M-V is off by a mean of 0.22 eV (2.3%), which passes the limit of 5% that was set beforehand, as do its trends. It had no case like this one, so this counts as unchecked.", "On 23 measured adiabatic ionisation energies of transition metals' compounds (small oxides, carbonyls, Cp compounds and three monofluorides), ωB97M-V is off by a mean of 0.22 eV (2.9%), which passes the limit of 5% that was set beforehand, as do its trends. It had no case like this one, so this counts as unchecked.", "On 36 measured adiabatic electron affinities of transition metals' compounds (mostly oxides and carbonyls, with only two halides), ωB97M-V is off by a mean of 0.20 eV (9.8%), which passes the limit of 12% that was set beforehand, as do its trends. It had no case like this one, so this counts as unchecked.", "On 14 measured vertical detachment energies (two thirds of them of metal halides' closed-shell anions), ωB97M-V is off by a mean of 0.13 eV (2.7%), but that is too few to judge. It gave no value for 1 more. Its mean signed error is -2.0%, and its largest is 0.22 eV. Its differences between related molecules are 17% off, and 5 of the 5 that are clearly not zero have the right sign. The other methods' mean errors are PBE0-D3(BJ) 11.1% on 14, r²SCAN-D4 15.0% on 14, B2GP-PLYP-D3(BJ) 5.4% on 14, CCSD(T) 1.2% on 14.", "On 16 measured thresholds of dissociative ionisation (of halomethanes, three hydrides and three carbonyls), ωB97M-V is off by a mean of 0.25 eV (2.1%), which passes the limit of 3% that was set beforehand, as do its trends. It had no case like this one, so this counts as unchecked.", "Vertical affinities and the other thresholds have no check of their own."], "check_of_the_search": "120 of these molecules, of up to 25 atoms, were drawn at random and calculated again from other starts, with twice the search. Of 63 main-group ones, 59 kept their ionisation energies and adiabatic affinity within 0.05 eV (about 0.5% of an ionisation energy), and in 1 a value changed by over 0.2 eV or only one search found the ion. Of 57 with a transition metal, 54 kept their ionisation energies and adiabatic affinity within 0.05 eV (about 0.5% of an ionisation energy), and in none a value changed by over 0.2 eV or only one search found the ion.", "check_in_a_second_code": "Psi4 1.11 repeated ωB97M-V's single points for 56 small molecules drawn at random, from its own first guess and with no search for the electronic state. Of 99 adiabatic ionisation energies and affinities, 88 agree within 0.02 eV (about 0.2% of an ionisation energy, or 1% of an affinity), and 9 differ by over 0.1 eV. In 8 of those Psi4's total energies are the higher, as they would be if it stopped in a higher state. The median difference is 0.3 meV. ", "doubts": ["Some of these results are doubtful; see the notes after them."], "ionisation": {"vertical_ionisation_energy": {"eV": {"ωB97M-V": 8.05, "PBE0-D3(BJ)": 8.23, "r²SCAN-D4": 8.49, "B2GP-PLYP-D3(BJ)": 9.45}, "agreement": "They agree on its sign, and span 1.40 eV (17% of ωB97M-V's).", "of_which_eV": {"spin–orbit": 0.0}}, "adiabatic_ionisation_energy": {"eV": {"ωB97M-V": 7.12, "PBE0-D3(BJ)": 7.42, "r²SCAN-D4": 7.86, "B2GP-PLYP-D3(BJ)": 8.88}, "agreement": "They agree on its sign, and span 1.76 eV (25% of ωB97M-V's).", "of_which_eV": {"zero-point": -0.03, "spin–orbit": 0.0}}, "the_ion's_relaxation_from_the_neutral's_structure_in_ωB97M-V_eV": -0.9, "the_orbital_that_is_emptied_in_ωB97M-V": {"percent_on": {"Fe 3d": 56, "C 2p": 29, "O 2p": 9}, "rms_radius_Å": 1.6, "without_that_electron_it_is_a": "doublet"}}, "attachment": {"adiabatic_electron_affinity": {"the_ion_is": "loosely held pieces", "eV": {"ωB97M-V": 0.93, "PBE0-D3(BJ)": 1.16, "r²SCAN-D4": 1.33, "B2GP-PLYP-D3(BJ)": -0.44}, "agreement": "They disagree on its sign, and span 1.77 eV (190% of ωB97M-V's).", "of_which_eV": {"zero-point": 0.14, "spin–orbit": 0.0}}, "anion's_vertical_detachment_energy": {"the_ion_is": "loosely held pieces", "eV": {"ωB97M-V": 2.73, "PBE0-D3(BJ)": 2.93, "r²SCAN-D4": 3.2, "B2GP-PLYP-D3(BJ)": 2.55}, "agreement": "They agree on its sign, and span 0.65 eV (24% of ωB97M-V's).", "of_which_eV": {"spin–orbit": 0.0}}, "the_extra_electron's_orbital_in_the_relaxed_anion_in_ωB97M-V": {"percent_on": {"Fe 3d": 50, "C 2p": 26, "O 2p": 17}, "rms_radius_Å": 1.7, "without_that_electron_it_is_a": "triplet"}, "notes": ["At the neutral's structure, Fe(C2H4)(CO)4⁻ isn't bound in these calculations, so no vertical affinity is given.", "Fe(C2H4)(CO)4⁻ has 2 stretched or broken Fe–C bonds (4.20, 4.90 Å). Without the long bonds, its pieces are C4FeO4 (Hirshfeld charge -0.95) and C2H4 (Hirshfeld charge -0.05).", "A spectrum is unlikely to show the adiabatic value, since that form is so unlike the neutral, and a barrier may lie between them.", "In the search's def2-SVP, the lowest form with the neutral's bonds is a doublet 0.4 eV higher, which may not be a minimum."]}, "breaking": {"a_threshold_is": "The least energy that an electron has to bring, for two parts at rest in their lowest forms. An ion can appear later than that, since no barrier or rate of breaking is calculated, and attachment happens only at the molecule's resonances, which aren't calculated either. A negative threshold means that the step gives out energy. To break a bond into neutrals or an ion pair, an electron usually has to excite the molecule first, which can take several eV more than the energy given. Only the breaks that are listed were calculated, and another, such as one within a ligand or the loss of H2 or HX, may need less.", "breaks": [{"parts": [{"species": "Fe(CO)4", "name": "tetracarbonyliron", "spins": {"Fe(CO)4": "triplet", "Fe(CO)4⁺": "doublet", "Fe(CO)4⁻": "doublet"}, "in_ωB97M-V_eV": {"adiabatic ionisation energy": 6.96, "adiabatic electron affinity": 1.92}}, {"species": "C2H4", "name": "ethylene", "spins": {"C2H4": "singlet", "C2H4⁺": "doublet"}, "in_ωB97M-V_eV": {"adiabatic ionisation energy": 10.23}, "notes": ["No form of C2H4⁻ was found that holds its electron and lies less than 1 eV above C2H4, in ωB97X-D3(BJ) and without zero-point energy."]}], "thresholds": [{"bond dissociation energy at 0 K": "Fe(C2H4)(CO)4 → Fe(CO)4 + C2H4", "eV": {"ωB97M-V": 1.11, "PBE0-D3(BJ)": 1.15, "r²SCAN-D4": 1.38, "B2GP-PLYP-D3(BJ)": 2.6}, "agreement": "They agree on its sign, and span 1.49 eV (134% of ωB97M-V's).", "of_which_eV": {"zero-point": -0.17, "spin–orbit": 0.0}}, {"dissociative ionisation": "e⁻ + Fe(C2H4)(CO)4 → Fe(CO)4⁺ + C2H4 + 2 e⁻", "eV": {"ωB97M-V": 8.07, "PBE0-D3(BJ)": 8.44, "r²SCAN-D4": 9.12, "B2GP-PLYP-D3(BJ)": 10.15}, "agreement": "They agree on its sign, and span 2.08 eV (26% of ωB97M-V's).", "of_which_eV": {"zero-point": -0.13, "spin–orbit": 0.0}, "dissociation_energy_of_Fe(C2H4)(CO)4⁺_into_these_in_ωB97M-V_eV": 0.94}, {"dissociative ionisation": "e⁻ + Fe(C2H4)(CO)4 → Fe(CO)4 + C2H4⁺ + 2 e⁻", "eV": {"ωB97M-V": 11.34, "PBE0-D3(BJ)": 11.36, "r²SCAN-D4": 11.55, "B2GP-PLYP-D3(BJ)": 12.87}, "agreement": "They agree on its sign, and span 1.53 eV (13% of ωB97M-V's).", "of_which_eV": {"zero-point": -0.23, "spin–orbit": 0.0}, "dissociation_energy_of_Fe(C2H4)(CO)4⁺_into_these_in_ωB97M-V_eV": 4.22}, {"dissociative attachment": "e⁻ + Fe(C2H4)(CO)4 → Fe(CO)4⁻ + C2H4", "eV": {"ωB97M-V": -0.82, "PBE0-D3(BJ)": -1.04, "r²SCAN-D4": -1.2, "B2GP-PLYP-D3(BJ)": 0.52}, "agreement": "They disagree on its sign, and span 1.72 eV (210% of ωB97M-V's).", "of_which_eV": {"zero-point": -0.15, "spin–orbit": 0.0}, "dissociation_energy_of_Fe(C2H4)(CO)4⁻_into_these_in_ωB97M-V_eV": 0.11}, {"ion pair": "e⁻ + Fe(C2H4)(CO)4 → Fe(CO)4⁻ + C2H4⁺ + e⁻", "eV": {"ωB97M-V": 9.42, "PBE0-D3(BJ)": 9.17, "r²SCAN-D4": 8.96, "B2GP-PLYP-D3(BJ)": 10.8}, "agreement": "They agree on its sign, and span 1.84 eV (20% of ωB97M-V's).", "of_which_eV": {"zero-point": -0.21, "spin–orbit": 0.0}}]}, {"parts": [{"species": "Fe(C2H4)(CO)3", "name": "tricarbonyl(ethylene)iron", "spins": {"Fe(C2H4)(CO)3": "triplet", "Fe(C2H4)(CO)3⁺": "quartet", "Fe(C2H4)(CO)3⁻": "doublet"}, "in_ωB97M-V_eV": {"adiabatic ionisation energy": 6.47, "adiabatic electron affinity": 1.77}}, {"species": "CO", "name": "carbon monoxide", "spins": {"CO": "singlet", "CO⁺": "doublet"}, "in_ωB97M-V_eV": {"adiabatic ionisation energy": 14.21}, "notes": ["No form of CO⁻ was found that holds its electron and lies less than 1 eV above CO, in ωB97X-D3(BJ) and without zero-point energy."]}], "thresholds": [{"bond dissociation energy at 0 K": "Fe(C2H4)(CO)4 → Fe(C2H4)(CO)3 + CO", "eV": {"ωB97M-V": 1.26, "PBE0-D3(BJ)": 1.41, "r²SCAN-D4": 1.74, "B2GP-PLYP-D3(BJ)": 3.4}, "agreement": "They agree on its sign, and span 2.14 eV (170% of ωB97M-V's).", "of_which_eV": {"zero-point": -0.2, "spin–orbit": 0.0}}, {"dissociative ionisation": "e⁻ + Fe(C2H4)(CO)4 → Fe(C2H4)(CO)3⁺ + CO + 2 e⁻", "eV": {"ωB97M-V": 7.73, "PBE0-D3(BJ)": 8.33, "r²SCAN-D4": 9.4, "B2GP-PLYP-D3(BJ)": 10.22}, "agreement": "They agree on its sign, and span 2.49 eV (32% of ωB97M-V's).", "of_which_eV": {"zero-point": -0.24, "spin–orbit": 0.0}, "dissociation_energy_of_Fe(C2H4)(CO)4⁺_into_these_in_ωB97M-V_eV": 0.61}, {"dissociative ionisation": "e⁻ + Fe(C2H4)(CO)4 → Fe(C2H4)(CO)3 + CO⁺ + 2 e⁻", "eV": {"ωB97M-V": 15.47, "PBE0-D3(BJ)": 15.39, "r²SCAN-D4": 15.57, "B2GP-PLYP-D3(BJ)": 17.43}, "agreement": "They agree on its sign, and span 2.04 eV (13% of ωB97M-V's).", "of_which_eV": {"zero-point": -0.19, "spin–orbit": 0.0}, "dissociation_energy_of_Fe(C2H4)(CO)4⁺_into_these_in_ωB97M-V_eV": 8.35}, {"dissociative attachment": "e⁻ + Fe(C2H4)(CO)4 → Fe(C2H4)(CO)3⁻ + CO", "eV": {"ωB97M-V": -0.51, "PBE0-D3(BJ)": -0.57, "r²SCAN-D4": -0.58, "B2GP-PLYP-D3(BJ)": 1.37}, "agreement": "They disagree on its sign, and span 1.95 eV (382% of ωB97M-V's).", "of_which_eV": {"zero-point": -0.19, "spin–orbit": 0.0}, "dissociation_energy_of_Fe(C2H4)(CO)4⁻_into_these_in_ωB97M-V_eV": 0.42}, {"ion pair": "e⁻ + Fe(C2H4)(CO)4 → Fe(C2H4)(CO)3⁻ + CO⁺ + e⁻", "eV": {"ωB97M-V": 13.7, "PBE0-D3(BJ)": 13.41, "r²SCAN-D4": 13.25, "B2GP-PLYP-D3(BJ)": 15.4}, "agreement": "They agree on its sign, and span 2.15 eV (16% of ωB97M-V's).", "of_which_eV": {"zero-point": -0.18, "spin–orbit": 0.0}}]}], "notes": ["In ωB97M-V the lowest dissociative ionisation here is e⁻ + Fe(C2H4)(CO)4 → Fe(C2H4)(CO)3⁺ + CO + 2 e⁻, at 7.73 eV. Another is lower in r²SCAN-D4 and B2GP-PLYP-D3(BJ).", "In ωB97M-V the lowest dissociative attachment here is e⁻ + Fe(C2H4)(CO)4 → Fe(CO)4⁻ + C2H4, at -0.82 eV. It's the lowest in the other methods too."]}, "structures": [{"species": "Fe(C2H4)(CO)4", "spin": "singlet", "in_ωB97X-D3(BJ)": {"parts": [{"part": "Fe", "count": 1, "Hirshfeld_charge_e": -0.04}, {"part": "C2H4", "count": 1, "distances_Å": {"Fe–C": [2.082, 2.082]}, "Hirshfeld_charge_e": -0.04}, {"part": "CO", "count": 2, "distances_Å": {"Fe–C": 1.799}, "Hirshfeld_charge_e": -0.01}, {"part": "CO", "count": 2, "distances_Å": {"Fe–C": 1.82}, "Hirshfeld_charge_e": 0.06}], "angles_degrees": {"C–Fe–C": [91, 114, 176], "C–Fe–C2H4": [88, 123]}, "zero_point_energy_eV": 2.44, "atoms_Å": "Fe 0.000 0.000 0.000; C -0.603 0.789 1.829; C -1.170 -0.495 1.649; H -1.223 1.684 1.715; H 0.234 0.927 2.521; H -0.774 -1.352 2.201; H -2.230 -0.595 1.395; C -0.153 -1.436 -1.071; O -0.255 -2.354 -1.746; C 1.050 1.294 -0.678; O 1.716 2.121 -1.101; C 1.417 -0.753 0.859; O 2.288 -1.223 1.422; C -1.479 0.754 -0.745; O -2.419 1.227 -1.182"}}, {"species": "Fe(C2H4)(CO)4⁺", "spin": "doublet", "⟨S²⟩_in_ωB97M-V": 0.76, "spins_relaxed": ["doublet", "quartet"], "starts_relaxed": {"by the learned potential": 46, "by DFT": 5}, "in_ωB97X-D3(BJ)": {"parts": [{"part": "Fe", "count": 1, "Hirshfeld_charge_e": 0.07, "Hirshfeld_spin": 0.87}, {"part": "C2H4", "count": 1, "distances_Å": {"Fe–C": [2.273, 2.333]}, "Hirshfeld_charge_e": 0.28, "Hirshfeld_spin": 0.06}, {"part": "CO", "count": 3, "distances_Å": {"Fe–C": 1.881}, "Hirshfeld_charge_e": 0.17, "Hirshfeld_spin": 0.03}, {"part": "CO", "count": 1, "distances_Å": {"Fe–C": 1.915}, "Hirshfeld_charge_e": 0.14, "Hirshfeld_spin": 0.01}], "angles_degrees": {"C–Fe–C": [90, 93, 99, 174], "C–Fe–C2H4": [89, 103, 158]}, "zero_point_energy_eV": 2.409, "atoms_Å": "Fe 0.000 0.000 0.000; C -0.420 1.200 1.956; C -1.103 0.017 1.987; H -0.902 2.128 1.631; H 0.554 1.309 2.444; H -0.704 -0.854 2.517; H -2.159 -0.036 1.702; C 0.241 -1.088 -1.515; O 0.396 -1.728 -2.429; C 1.108 1.480 -0.499; O 1.760 2.351 -0.797; C 1.418 -0.892 0.867; O 2.269 -1.409 1.394; C -1.536 0.763 -0.788; O -2.447 1.236 -1.250"}}, {"species": "Fe(C2H4)(CO)4⁻", "spin": "doublet", "⟨S²⟩_in_ωB97M-V": 0.78, "starts_relaxed": {"by the learned potential": 23, "by DFT": 3}, "in_ωB97X-D3(BJ)": {"parts": [{"part": "Fe", "count": 1, "Hirshfeld_charge_e": -0.15, "Hirshfeld_spin": 0.82}, {"part": "C2H4", "count": 1, "distances_Å": {"Fe–C": [4.204, 4.905]}, "Hirshfeld_charge_e": -0.05, "Hirshfeld_spin": 0.0}, {"part": "CO", "count": 3, "distances_Å": {"Fe–C": 1.786}, "Hirshfeld_charge_e": -0.21, "Hirshfeld_spin": 0.06}, {"part": "CO", "count": 1, "distances_Å": {"Fe–C": 1.774}, "Hirshfeld_charge_e": -0.18, "Hirshfeld_spin": -0.01}], "angles_degrees": {"C–Fe–C": [99, 117, 118], "C–Fe–C2H4": [54, 74, 76, 168]}, "zero_point_energy_eV": 2.305, "atoms_Å": "Fe 0.000 0.000 0.000; C -0.745 0.619 4.091; C -1.988 1.022 4.366; H -0.428 0.402 3.064; H 0.002 0.491 4.883; H -2.311 1.240 5.391; H -2.727 1.147 3.568; C 0.356 -0.021 -1.750; O 0.615 0.011 -2.882; C 0.835 1.505 0.429; O 1.385 2.488 0.711; C 0.920 -1.121 1.037; O 1.547 -1.805 1.738; C -1.650 0.451 0.501; O -2.704 0.794 0.854"}}], "notes_on_the_results": {"doubts": ["ωB97M-V lies 0.61 eV outside the other functionals' range for e⁻ + Fe(C2H4)(CO)4 → Fe(C2H4)(CO)3⁺ + CO + 2 e⁻ (and over 0.3 eV for 1 more threshold), so the main value is unsure. In smaller compounds of transition metals where it did so, CCSD(T) usually lay towards the others.", "The double hybrid lies 1.88 eV outside the other functionals' range for e⁻ + Fe(C2H4)(CO)4 → Fe(C2H4)(CO)3⁻ + CO (and over 0.6 eV for the vertical ionisation energy, the adiabatic ionisation energy, the adiabatic electron affinity and 9 more thresholds). Either side may be wrong, as where one determinant describes a species badly.", "In the reference determinant of B2GP-PLYP-D3(BJ), Fe(C2H4)(CO)4⁻ is a mixture of spins (⟨S²⟩ is 1.76, against 0.75 for a pure doublet), which makes B2GP-PLYP-D3(BJ) less sure.", "The methods disagree on the spin of Fe(CO)4: the singlet is lower in B2GP-PLYP-D3(BJ), by up to 1.11 eV. The relaxed Fe(CO)4 is taken as the triplet in every method.", "In the reference determinant of B2GP-PLYP-D3(BJ), Fe(CO)4 is a mixture of spins (⟨S²⟩ is 2.44, against 2.00 for a pure triplet), which makes B2GP-PLYP-D3(BJ) less sure.", "The methods disagree on the spin of Fe(CO)4⁺: the quartet is lower in ωB97M-V, by up to 0.05 eV. The relaxed Fe(CO)4⁺ is taken as the doublet in every method.", "In the reference determinant of B2GP-PLYP-D3(BJ), Fe(CO)4⁻ is a mixture of spins (⟨S²⟩ is 1.73, against 0.75 for a pure doublet), which makes B2GP-PLYP-D3(BJ) less sure.", "The methods disagree on the spin of Fe(C2H4)(CO)3: the singlet is lower in B2GP-PLYP-D3(BJ), by up to 1.22 eV. The relaxed Fe(C2H4)(CO)3 is taken as the triplet in every method.", "In the reference determinant of B2GP-PLYP-D3(BJ), Fe(C2H4)(CO)3 is a mixture of spins (⟨S²⟩ is 2.67, against 2.00 for a pure triplet), which makes B2GP-PLYP-D3(BJ) less sure.", "The methods disagree on the spin of Fe(C2H4)(CO)3⁺: the doublet is lower in r²SCAN-D4 and B2GP-PLYP-D3(BJ), by up to 0.33 eV. The relaxed Fe(C2H4)(CO)3⁺ is taken as the quartet in every method.", "In the reference determinant of B2GP-PLYP-D3(BJ), Fe(C2H4)(CO)3⁻ is a mixture of spins (⟨S²⟩ is 1.91, against 0.75 for a pure doublet), which makes B2GP-PLYP-D3(BJ) less sure.", "In B2GP-PLYP-D3(BJ), Fe(C2H4)(CO)4⁺ at the neutral's structure slid away from the electronic state that it started in.", "In the reference determinant of B2GP-PLYP-D3(BJ), Fe(C2H4)(CO)4 at the anion's structure is a mixture of spins (⟨S²⟩ is 2.31, against 2.00 for a pure triplet), which makes B2GP-PLYP-D3(BJ) less sure."]}, "run_times": ["ωB97X-D3(BJ) relaxations of a neutral species, with its vibrations, and its single points in four functionals and with spin–orbit coupling, and its ions at that structure, its Hartree–Fock orbitals and its dipole in small fields, in PySCF, 3 runs (9 to 15 atoms): 1,612 to 2,067 s each on 8 vCPUs (AMD EPYC).", "search over the ions' shapes, conformers and spins, with the learned potential OrbMol-v2, 4 runs (6 to 15 atoms): 25 to 159 s each on 4 vCPUs (AMD EPYC).", "ωB97X-D3(BJ) relaxations of a cation, with its vibrations, and its single points in four functionals and with spin–orbit coupling, in PySCF, 3 runs (9 to 15 atoms): 1,520 to 1,771 s each on 8 vCPUs (AMD EPYC).", "ωB97X-D3(BJ) relaxations of an anion, with its vibrations, and its single points in four functionals and with spin–orbit coupling, in PySCF, 3 runs (9 to 15 atoms): 1,732 to 2,770 s each on 8 vCPUs (AMD EPYC).", "ωB97X-D3(BJ) relaxations of a neutral species, with its vibrations, and its single points in four functionals and with spin–orbit coupling, and its ions at that structure, its Hartree–Fock orbitals and its dipole in small fields, in PySCF, 2 runs (2 to 6 atoms): 21 to 58 s each on 4 vCPUs (AMD EPYC).", "ωB97X-D3(BJ) relaxations of a cation, with its vibrations, and its single points in four functionals and with spin–orbit coupling, in PySCF, 2 runs (2 to 6 atoms): 26 to 63 s each on 4 vCPUs (AMD EPYC).", "ωB97X-D3(BJ) relaxations of an anion, in PySCF, 2 runs (2 to 6 atoms): 14 to 246 s each on 4 vCPUs (AMD EPYC, Intel Xeon)."]}